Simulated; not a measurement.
{"series": "Selective deposition: Ru(cymene)(chd) [(1,3-cyclohexadiene)(p-cymene)ruthenium], after each inhibitor, on two surfaces. The first is bare Ru(0001), and the second is amorphous SiO₂ with 4.1 OH per nm²", "what_changes": "the inhibitor", "about": "These values are gathered from the members' own records, and the series may have further members that aren't given here. A pair of members is compared in the methods that have both. The methods disagree on it if two put it in opposite orders, each by more than any stated margin, and it's otherwise too close to tell if one is within that margin. Signs are counted likewise. A percentage is null where the mean size is within the margin. Agreement between methods doesn't show that they're right.", "quantities": [{"quantity": "the inhibitor's binding energy on the first clean surface less that on the second, in eV, which is negative where the first binds it more strongly", "methods_and_checks": ["Plane-wave PAW DFT, on periodic slabs. Learned potentials quenched any glass and proposed the poses and paths, and r²SCAN+rVV10 refined the lowest, so it gives the structures, bond lengths and charges. The other functionals' energies are single points on those structures, with hybrids only where the slab has a gap. A lower pose or path may exist, and only a few sorts of first reaction were searched. This method's transition states missed our check against measurements: r²SCAN+rVV10 put 18 of 19, mostly of small molecules on silicon and metals, lower against the gas than experiments do, and was off by 0.38 eV on average (76% of their mean size, or 3.7 decades in a rate at 250 °C), and rev-vdW-DF2 by 0.30 eV (59%). A second check judged r²SCAN+rVV10's mean errors by pass marks that we fixed beforehand. Its measurements are mostly of small molecules, and its desorptions mostly of weakly bound ones, near 200 K. The 55 free-energy barriers to desorption from metals were 22% off, mostly too high, which passes, but is no better than guessing one value for all (rev-vdW-DF2 was 30% off, mostly too low, and misses). Without Au and Ag r²SCAN+rVV10's error is 32%, which would miss. The 31 on bare oxides and graphite were 18% off, which passes (rev-vdW-DF2 was 29% off, and misses). The 20 prefactors of desorption were 1.5 decades off, mostly too high, which only just passes, but is no better than guessing one value for all. The 16 free-energy barriers to a first reaction on metals were 26% off, mostly too low, which misses (rev-vdW-DF2 was 26% off, mostly too low, and misses). The 14 free-energy barriers to a layer's decomposition on metals were 51% off, mostly too high, which misses, and is no better than guessing one value for all (rev-vdW-DF2 was 50% off, and misses). The worst was four times too high, in a perfect layer that left its fragments no free site, and 3 more layers gave no value. The 10 chances that a precursor reacts at a collision were 4.2 decades off, too high in 8, which misses, and is no better than guessing one value for all (rev-vdW-DF2 was 4.0 decades off, too high in 8, and misses). About half of those references are our estimates from the dose that saturates a face, whereas the calculation is for its best site. The 12 chances that H₂ or CH₄ reacts at a collision with a metal were 1.6 decades off, too high in 12, which passes (rev-vdW-DF2 was 1.0 decades off, too high in 10, and passes). The 43 full layers' densities were 27% off, which misses. On metals the outcome was right for 42 of 43 molecules that react on heating, and 18 of 27 that leave whole, which misses. Another 5 of its slowest cases hadn't ended. No rate was checked for a precursor of Mo, Ru or Hf, on a native oxide, or for any precursor on a layer. These are calculated steps on ideal slabs, and no forecast of whether or where a film grows, even where the methods agree. A rule that we built on such steps called 22 of 50 published cases of selective deposition rightly (44%), where always saying “no selectivity” gets 25."], "members": [{"member": "AcOH [acetic acid]", "r²SCAN+rVV10": -0.01, "rev-vdW-DF2": 0.13, "optB88-vdW": 0.24}, {"member": "BuSH [butanethiol]", "r²SCAN+rVV10": -1.14, "rev-vdW-DF2": -0.87, "optB88-vdW": -0.57}, {"member": "Hacac [acetylacetone (enol)]", "r²SCAN+rVV10": -1.01, "rev-vdW-DF2": -0.6, "optB88-vdW": -0.2}, {"member": "SiMe₂(NMe₂)₂ [bis(dimethylamino)dimethylsilane]", "r²SCAN+rVV10": -0.78, "rev-vdW-DF2": -0.4, "optB88-vdW": -0.21}, {"member": "SiMe₃(NMe₂) [(dimethylamino)trimethylsilane]", "r²SCAN+rVV10": -0.37, "rev-vdW-DF2": -0.04, "optB88-vdW": 0.14}, {"member": "aniline", "r²SCAN+rVV10": -2.34, "rev-vdW-DF2": -2.0, "optB88-vdW": -1.44}], "agreement": {"margin": 0.05, "all methods": {"on_each_member's_sign": {"agree": 4, "disagree": 1, "too_close_to_tell": 1}, "on_each_pair's_order": {"agree": 14, "disagree": 0, "too_close_to_tell": 1}}, "rev-vdW-DF2 against r²SCAN+rVV10": {"on_each_member's_sign": {"agree": 4, "disagree": 0, "too_close_to_tell": 2}, "on_each_pair's_order": {"agree": 15, "disagree": 0}, "mean_difference": 0.312, "mean_absolute_difference_as_percent_of_the_mean_size": 33.1, "mean_absolute_difference_in_changes_between_members_as_percent_of_their_mean_size": 11.9}, "optB88-vdW against r²SCAN+rVV10": {"on_each_member's_sign": {"agree": 4, "disagree": 1, "too_close_to_tell": 1}, "on_each_pair's_order": {"agree": 14, "disagree": 0, "too_close_to_tell": 1}, "mean_difference": 0.602, "mean_absolute_difference_as_percent_of_the_mean_size": 63.9, "mean_absolute_difference_in_changes_between_members_as_percent_of_their_mean_size": 29.2}}}]}